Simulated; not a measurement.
{"property": "binding energies and charge levels of a defect pair", "host": "zinc-blende GaP", "formula": "GaP", "space_group": "F-43m", "defect": "S on a site of P next to Zn on a site of Ga", "symbol": "S_P–Zn_Ga", "method": "The defects' values and the gaps are calculated by DFT, and not measured. The main ones are the hybrid HSE06's, with r²SCAN's beside them where those were obtained. The program is the DFT code, a plane-wave PAW code, at 420 eV, with one mean-value k-point in each supercell. In every functional the cell is held at r²SCAN's lattice, and the host's sites and the distances between them are r²SCAN's. At each charge r²SCAN relaxed many starts in the small cell (sites, bonds made or broken, spins and random moves), and the best of those in the main cell. HSE06 then relaxed the best few at the charges that might be stable, with further starts where a carrier might settle on one atom. In the main cell the lowest states' energies add r²SCAN's change from that k-point to a 2×2×2 mesh. Charged cells have Kumagai and Oba's correction (Phys. Rev. B 89, 195205), by our own code, with the static permittivity. Band edges are the perfect crystal's in the same functional, a hybrid's from a coarse mesh plus r²SCAN's change to a fine one, and they aren't shifted to the measured gap. As a check of the size, r²SCAN's lowest structures were relaxed again in the large cell. There is no spin–orbit coupling, dispersion term or vibrational energy. Each run's spin is collinear and fixed. Open shells with no net spin were tried only on dangling bonds in a covalent crystal, or where some moments had turned over by themselves. Holes on separate anions were mostly tried only with parallel spins, so their net spin is undecided.", "known_error": "Against 60 measured levels of pairs, most of them in Si and none a deep one in an oxide, this method's HSE06 missed by 0.09 eV on average and by at most 0.42, so close levels or spins may be in the wrong order, and 14 of the 60 came out metastable or at or beyond a band's edge. Against 18 measured binding energies HSE06 missed by 0.21 eV on average and by at most 0.74, nearly always binding too strongly. Other functionals' values weren't checked against measurements. Levels in wide-gap oxides and nitrides are probably less sure, since they move with the share of exact exchange. The large cell moved about 95% of r²SCAN's levels and bindings by 0.09 eV or less, though it tends to move a layered host's further. Searching 61 defects again, with three times the random moves, found a lower state in HSE06 for 5 of them, by 0.2 to 0.5 eV, and at 7 of 183 stable charges.", "definitions": "The two parts are nearest neighbours of their kinds of site, and an interstitial lies beside its partner or on an atom beside it. A binding energy is the separate parts' energy less the pair's, so it's positive where they attract. At a fixed charge the parts share it in the cheapest way that their counted states allow, which may leave a hole (h⁺) or an electron (e⁻) to the crystal. At a given Fermi level each has its own stable charge, and electrons come and go at that level. A neutral defect is the lowest of its neutral state and its charged ones with their carriers given to the crystal, at the band's edge or self-trapped. Each charge has the lowest sites, shape and spin that were found for it, so a level may join states on unlike sites. Levels are thermodynamic. Stable charges, structures and unlabelled values are HSE06's. A level at or just beyond an edge is of a localised state, and may lie inside the real gap, above all where HSE06's is too narrow. Another functional's values are for the same charges, from its own valence band, and may lie outside its own gap. They're left out where no such state was obtained in it, or its lowest isn't counted. A state isn't counted if a carrier has over 30% of its weight spread on the far half of the atoms, so shallow, hydrogen-like levels are missing, and such a donor or acceptor shows as charged across the gap. Nor is one in which the host breaks down at an extreme charge, by joining its anions with more holes than the parts bring or by further atoms leaving their sites, though most that have a milder charge's shape do count, as do most pairs with v_O at +2. Such states weren't searched in full. A state's energy is its cell's less the perfect cell's, with its electrons exchanged at the valence band's top and no reservoir for its atoms. Its nearest atoms are in Å from its middle. An atom's moment is the spin in its share of the cell, which can be a neighbour's dangling bond's. A small v is a vacancy.", "notes_with_values_in_HSE06_unless_they_name_another_method": [], "band_gap_eV": {"HSE06": 2.24, "r2SCAN": 1.84}, "binding_energies": {"at_fixed_charge": [{"reaction": "S_P(+1) + Zn_Ga(-1) → S_P–Zn_Ga(0)", "binding_eV": {"HSE06": 0.63, "r2SCAN": 0.6, "r2SCAN_in_the_large_cell": 0.6}}], "by_fermi_level_in_HSE06": [{"fermi_level": "the valence band's top", "reaction": "S_P(+1) + Zn_Ga(-1) → S_P–Zn_Ga(0)", "binding_eV": {"HSE06": 0.63}}, {"fermi_level": "mid-gap", "reaction": "S_P(+1) + Zn_Ga(-1) → S_P–Zn_Ga(0)", "binding_eV": {"HSE06": 0.63}}, {"fermi_level": "the conduction band's bottom", "reaction": "S_P(+1) + Zn_Ga(-1) → S_P–Zn_Ga(0)", "binding_eV": {"HSE06": 0.63}}], "between_neutral_defects_in_HSE06": {"binding_eV": {"HSE06": 2.87}, "with_their_carriers_in_the_crystal": ["S_P(+1)", "Zn_Ga(-1)"]}, "further_apart_in_r2SCAN": {"charge": 0, "about": "Some pairings beyond nearest neighbours, on the nearest pair's kinds of site, each relaxed once at its spin, with no search. A negative energy means that it's bound more strongly.", "pairings": [{"sites_apart_Å": 4.52, "energy_above_the_nearest_pair_eV": {"r2SCAN": 0.32}}]}}, "stable_charges_in_HSE06": [0], "charge_transition_levels": [], "parts_alone": {"S_P": {"stable_charges_in_HSE06": [1], "charge_transition_levels": []}, "Zn_Ga": {"stable_charges_in_HSE06": [-1], "charge_transition_levels": []}}, "states": [{"method": "HSE06, with r²SCAN's change to the finer mesh in its energy", "charge": 0, "stable_for_fermi_levels_eV": [0.0, 2.24], "net_spin_μB": 0, "structure": "One S lies on a 4-fold site of P, with 3 Ga at 2.40 Å and 1 Zn at 2.49 Å. One Zn lies on a 4-fold site of Ga, with 3 P at 2.34 Å and 1 S at 2.49 Å. Those two atoms are 2.49 Å apart.", "energy_eV": {"HSE06": 317.813}, "of_which_Kumagai_Oba_correction_eV": 0, "nearest_atoms": ["S -0.72 -0.72 0.72", "Zn 0.72 0.72 -0.72", "P 2.03 -0.70 -2.04", "P 2.03 2.04 0.70", "P -0.70 2.03 -2.03", "Ga 0.70 -2.09 2.09", "Ga -2.09 -2.09 -0.70", "Ga -2.09 0.70 2.09"]}], "search": {"charges_tried": [-2, -1, 0, 1, 2], "r2SCAN_relaxations_in_the_small_cell": 194, "r2SCAN_relaxations_in_the_main_cell": 11, "HSE06_relaxations": 1}, "host_crystal": {"lattice": "relaxed in r²SCAN", "primitive_cell_Å": ["2.7255 -2.7255 0.0000", "-2.7255 0.0000 -2.7255", "2.7255 2.7255 0.0000"], "atoms_Å": ["Ga 0.0000 0.0000 0.0000", "P 1.3628 -1.3628 -1.3627"], "static_permittivity_in_r2SCAN_xx_yy_zz": [11.4, 11.4, 11.4], "supercells": {"small": {"atoms": 64, "nearest_image_Å": 10.9}, "main": {"atoms": 216, "nearest_image_Å": 16.4, "matrix": [[-3, -6, -3], [-3, 0, 3], [-3, 0, -3]], "k_point": [0.23, -0.23, -0.25]}, "large": {"atoms": 512, "nearest_image_Å": 21.8}}}, "run_times": ["search of many r²SCAN relaxations, four at a time, in the small cell, 9 runs (64 atoms): 604 to 1,123 s each on 16 vCPUs (AMD EPYC).", "r²SCAN relaxation, in the main cell, 13 runs: 4 to 11 s each on one H100.", "HSE06 band edges, in the primitive cell (2 atoms): 6 s on 32 vCPUs (AMD EPYC).", "r²SCAN band edges, in the primitive cell, 2 runs (2 atoms): 5 to 24 s each on 32 vCPUs (AMD EPYC).", "HSE06 relaxation, in the main cell, 2 runs: 10 to 13 s each on one H100.", "r²SCAN single point, in the main cell on 2×2×2 k-points, 6 runs: 7 to 8 s each on one H100.", "r²SCAN single point, in the main cell: 5 s on one H100.", "r²SCAN relaxation, in the large cell, 2 runs: 11 to 14 s each on one H100."]}